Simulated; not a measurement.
{"formula": "CaCuMgF6", "space_group": "P-31c", "property": "band gap and magnetic moments under pressure", "method": {"name": "r²SCAN, from cells of slightly less and more volume with the shape and atoms relaxed, at 0 K", "program": "dft", "known_error": "In our tests of r²SCAN on nine mostly stiff crystals without moments, the gap's dE/d ln V was on average 1.0 eV from the measured one and its dE/dP 7 meV per GPa, though a soft crystal's error per GPa can be many times that, and those tests say nothing of a magnet's slopes."}, "notes": ["The remaining notes are on the crystal's structure and ground state.", "r²SCAN can choose the wrong magnetic order, or give one to a crystal that really has none."], "caution": "Some of these results are doubtful; see the notes after them.", "values": {"gap_slope_with_pressure_meV_per_GPa": -7.6, "gap_slope_with_log_volume_eV": 0.6, "least_direct_gap_slope_with_log_volume_eV": 0.58, "log_moment_slope_with_log_volume": 0.0, "hydrostatic_bulk_modulus_GPa": 79.3}, "structure": {"cell": {"a": 5.198, "c": 9.756}, "sites": [["Ca", "2b", 0, 0, 0], ["Cu", "2c", "1/3", "2/3", 0.25], ["Mg", "2d", "2/3", "1/3", 0.25], ["F", "12i", 0.0055, 0.3562, 0.6387]], "relaxed_in": "r²SCAN", "starting_structure": "a calculated one from the Alexandria database"}, "ground_state": {"method": "r²SCAN", "program": "dft", "energy_above_hull_meV_per_atom": 54, "band_gap_eV": 1.13, "magnetic_order": "ferromagnetic", "kind_of_order_is_decided_in_this_method": false}, "notes_on_the_results": {"notes": ["With 2% less and more volume (steps of 0.02 in ln V), and the shape and atoms relaxed, in the same magnetic order, the pressure changes by +1.65 and −1.52 GPa, which is a bulk modulus of 79.3 GPa. Each 1% of volume changes a by 0.23% and c by 0.54%.", "The r²SCAN gap changes by −12 meV when squeezed and by +12 meV when stretched, so dE/d ln V is 0.60 eV and dE/dP is −7.6 meV per GPa.", "The least direct gap changes by −11 meV when squeezed and by +12 meV when stretched, so its dE/d ln V is 0.58 eV and its dE/dP is −7.3 meV per GPa.", "The integral of the spin density's size, which is 0.12 μB per atom, changes by −0.01% when squeezed and by +0.01% when stretched, so d ln m/d ln V is 0.00. The net moment doesn't change.", "In this method a strain lowers the structure's energy, so it is mechanically unstable, and these results are for it with its symmetry kept.", "A slope of under 1 eV in the volume is within the method's error, so even its sign is unsure.", "The remaining notes are on the crystal's structure and ground state.", "The magnetic order is undecided, since the lowest states are too close to rank with confidence.", "A distortion to a lower symmetry strains the crystal by up to 2.4% and shifts atoms by up to 0.08 Å, which is averaged out in the structure that is given.", "Without a U, the gap in r²SCAN of a compound with moments on an open d shell can be several times too narrow."]}, "run_times": {"this_property": ["r²SCAN relaxation in a fixed cell, 7 runs (18 atoms, 160 k-points, spin-polarised): from 21 s (1 step) to 46 s (6 steps) on 16 vCPUs (AMD EPYC), summing to 3.7 min.", "r²SCAN single point with band energies, 3 runs (18 atoms, 160 k-points, bands at 56 k-points, spin-polarised): 19 to 22 s each on 16 vCPUs (AMD EPYC), summing to 62 s.", "Together these used 75 vCPU-minutes."]}}